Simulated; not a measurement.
{"formula": "Ag2SbO4", "space_group": "P4_122", "property": "band gap", "method": {"name": "HSE06, without phonons or spin–orbit coupling, but for the values that name the coupling", "program": "dft", "known_error": "We have no test on such magnets, and in our tests on 44 magnetic insulators of 3d metals HSE06 missed the measured gap by 0.7 eV on average."}, "notes": ["Whether the gap is direct is judged in the zone of the magnetic cell, which is twice as large as the crystal's primitive cell and folds its bands.", "That is with the moments along c, and is only an estimate, since a magnet's band edges may be other states in the two methods.", "The remaining notes are on the crystal's structure and ground state.", "r²SCAN can choose the wrong magnetic order, or give one to a crystal that really has none."], "caution": "The crystal's structure or ground state is in some doubt; see the notes after the results.", "values": {"band_gap_eV": 1.33, "gap_type": "indirect, but nearly direct", "least_direct_gap_eV": 1.35, "band_gap_with_spin_orbit_eV": 1.32, "sizes_of_the_largest_moments_within_atomic_spheres_μB": {"Ag": 0.47, "O": 0.2}}, "structure": {"cell": {"a": 6.739, "c": 8.661}, "sites": [["Ag", "4a", 0, 0.2683, 0], ["Ag", "4c", 0.2158, 0.2158, 0.375], ["Sb", "4b", 0.5, 0.2676, 0], ["O", "8d", 0.066, 0.2869, 0.7539], ["O", "8d", 0.2907, 0.487, 0.9798]], "relaxed_in": "r²SCAN", "starting_structure": "a calculated one from the Alexandria database"}, "ground_state": {"method": "r²SCAN", "program": "dft", "energy_above_hull_meV_per_atom": 78, "band_gap_eV": 0.22, "band_gap_with_spin_orbit_eV": 0.21, "magnetic_order": "antiferromagnetic"}, "notes_on_the_results": {"notes": ["The gap with spin–orbit coupling is HSE06's, less the 0.01 eV that the coupling takes from the gap in r²SCAN on this structure.", "The coupling changes the ground state's gap by at most a third, and on average narrows its direct gaps by under a third of the least one, so the bands are taken not to be inverted by it.", "The remaining notes are on the crystal's structure and ground state.", "The ground state's band edges weren't searched for again with spin–orbit coupling, so its gap with that may be too wide."]}, "run_times": {"this_property": ["HSE06 single point with band energies, 2 runs (56 atoms, 4 k-points, spin-polarised): 72 s (bands at 3 k-points) and 98 s (bands at 4 k-points) on 32 vCPUs (Intel Xeon)."]}}